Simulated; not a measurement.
{"material": "amorphous Sn₈₀Si₁₂Al₈ oxide", "nominal_atomic_percent": {"Al": 2.7, "O": 66.22, "Si": 4.05, "Sn": 27.03}, "how_its_cells_were_made": "The learned potential PET-MAD-S 1.6 cooled 6 melts of about 99 atoms (starting temperature 3300 to 3600 K) at 72 to 79 K/ps, with its pressure corrected to DFT's, to 45% of their starting temperature, and then to 300 K in a few ps. VASP, in r²SCAN+rVV10 without spin, then relaxed each glass's atoms and volume at 0 K. Springs kept the hot anions from pairing. So fast a quench leaves more disorder than a real glass has, and the composition may really crystallise or unmix.", "cell": "Number 5 of 6. One cell's values scatter about the glass's.", "atoms_in_the_cell": {"Al": 4, "O": 66, "Si": 4, "Sn": 26}, "structure": {"method": "A learned potential's quench, last relaxed in r²SCAN+rVV10 by our DFT code.", "cubic_cell_side_angstrom": 10.703, "positions_angstrom": {"Al": [[1.87, 5.92, 6.96], [0.67, 2.03, 0.32], [3.77, 8.3, 2.23], [9.92, 0.05, 10.06]], "O": [[0.88, 4.56, 7.8], [0.32, 2.86, 4.4], [8.42, 8.11, 3.51], [5.22, 7.3, 2.02], [4.16, 2.27, 0.68], [7.97, 5.93, 4.99], [1.43, 3.66, 0.34], [6.9, 1.57, 9.77], [2.82, 8.66, 8.68], [1.92, 8.16, 5.76], [10.64, 1.94, 7.43], [8.37, 3.34, 8.04], [5.15, 4.37, 2.18], [8.96, 10.25, 8.63], [2.95, 8.48, 0.62], [5.46, 4.07, 6.79], [10.05, 6.81, 1.6], [3.18, 2.83, 3.15], [9.63, 4.66, 10.23], [8.25, 1.17, 6.58], [8.91, 8.31, 6.27], [1.72, 1.5, 9.68], [5.26, 7.23, 6.92], [2.19, 0.38, 4.11], [7.34, 6.6, 10.53], [0.11, 6.48, 4.39], [8.65, 10.15, 0.49], [8.53, 2.15, 2.89], [9.82, 4.33, 2.59], [9.71, 1.87, 10.31], [6.08, 7.98, 4.41], [7.33, 5.84, 7.48], [2.62, 7.53, 3.22], [1.09, 6.34, 10.21], [6.57, 9.48, 6.7], [5.53, 1.27, 7.63], [7.45, 3.91, 1.03], [4.08, 9.64, 6.3], [4.52, 9.73, 3.17], [6.91, 8.99, 1.75], [2.71, 0.19, 1.55], [6.49, 9.44, 9.22], [4.81, 1.16, 4.8], [0.37, 1.99, 2.08], [0.54, 8.84, 3.71], [9.72, 0.02, 3.16], [9.09, 3.48, 5.7], [0.07, 10.08, 6.17], [7.46, 10.41, 4.28], [3.67, 3.0, 8.4], [4.19, 10.67, 9.55], [6.39, 3.39, 4.56], [5.96, 4.35, 9.69], [3.81, 5.52, 0.33], [3.21, 5.88, 8.12], [0.57, 9.79, 9.16], [4.98, 7.23, 9.49], [6.09, 1.25, 2.25], [0.52, 10.7, 0.63], [1.89, 4.98, 2.51], [9.26, 7.67, 9.14], [2.67, 3.36, 6.03], [0.5, 7.03, 7.5], [2.22, 5.81, 5.23], [7.27, 6.2, 2.49], [2.64, 1.01, 7.01]], "Si": [[6.69, 7.72, 2.85], [10.06, 2.78, 3.1], [1.48, 7.41, 4.35], [9.22, 2.42, 6.93]], "Sn": [[7.35, 4.32, 6.03], [9.18, 6.25, 3.31], [5.93, 5.63, 0.79], [2.33, 10.19, 10.17], [3.27, 3.92, 1.39], [5.29, 5.58, 8.19], [2.14, 10.14, 5.89], [6.69, 3.14, 2.69], [4.87, 1.88, 9.58], [5.58, 9.95, 4.95], [10.31, 5.89, 8.87], [8.12, 3.23, 10.01], [7.82, 0.09, 2.32], [1.7, 2.62, 7.92], [4.77, 8.89, 8.14], [0.36, 5.23, 1.1], [9.45, 9.42, 4.66], [7.76, 8.47, 10.46], [4.35, 2.34, 6.42], [1.91, 4.03, 4.31], [2.98, 6.98, 9.89], [0.95, 10.56, 2.6], [7.23, 0.28, 8.02], [10.25, 8.86, 7.75], [3.99, 0.99, 2.86], [7.12, 7.41, 6.14]]}}, "density": {"method": "The volume that VASP's r²SCAN+rVV10 gave after the learned potential's quench.", "known_error": "It was 4% from the measured density (root mean square) in 45 oxide glasses and dense films.", "g_per_cm3": 5.91}, "thermal_conductivity": {"method": "Calculated by the harmonic theory of Allen and Feldman, in r²SCAN+rVV10 without spin, by our plane-wave PAW DFT code. That relaxed the cell's atoms again at its volume, to 0.003 eV/Å, and found its force constants by perturbation theory, at 500 eV and Γ. They were interpolated to 4×4×4 wavevectors, with the long-ranged forces of the Born charges. A mode's diffusivity sums its couplings to the others by the heat flux, and we gave that sum's delta function a Gaussian's standard deviation of 1.2 meV, which is four spacings of the lower half of the modes. The modes have Bose–Einstein statistics, and the structure is frozen at every temperature. Anharmonicity, the long free paths of sound waves, any electrons' heat and a film's interfaces are left out.", "known_error": "It usually reads low, and it failed its check on films. For about 55 bulk oxide glasses at room temperature, it gave a median 0.8 of the measured value, and 0.65 to 1.1 for eight in ten. About a quarter of those were measured as diffusivities, which we multiplied by our own heat capacities. For 19 oxide and nitride films the median was 0.8 too, but that range was 0.5 to 1.6, and it predicted the changes between one laboratory's films no better than assuming none. In–Zn and In–Ga–Zn oxides read 0.45 to 0.75, and no oxide of Hf or Zr could be checked. Other temperatures are nearly unchecked, and the cold values can be much lower still, as Si₃N₄'s was at 100 K.", "at_300_k_w_per_m_k": 0.805, "along_x_y_and_z_at_300_k_w_per_m_k": [0.846, 0.799, 0.77], "by_temperature_w_per_m_k": {"100 K": 0.42, "150 K": 0.571, "200 K": 0.677, "250 K": 0.752, "300 K": 0.805, "400 K": 0.871, "500 K": 0.907, "600 K": 0.929}}, "dielectric_response": {"method": "Perturbation theory in r²SCAN+rVV10 by our DFT code, on a shifted 2×2×2 mesh, with the ions' part from the harmonic modes at Γ. One soft mode can dominate that part in a cell.", "known_error": "These weren't themselves checked against measurements. In 356 oxide cells both constants were a median 2% above those of a method in VASP, whose static constant erred by about 25% against measured oxides. That one was 1.6 to 1.8 times too high for five of nine films with much La or Zr, and only 0.4 to 0.6 of the four highest measured constants, those of Nb₂O₅, SrTa₂O₆, LaLuO₃ and a bismuth borate.", "electronic_dielectric_constant": 3.98, "static_dielectric_constant": 13.5, "mean_born_charges_e": {"Al": 3.0, "O": -2.02, "Si": 3.51, "Sn": 4.12}}, "run_times": ["r²SCAN+rVV10 relaxation, perturbation theory with a field and Allen–Feldman sums in our DFT code (100 atoms): 514 s on 16 vCPUs (AMD EPYC)."]}